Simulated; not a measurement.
{"material": "amorphous SiO₂/largely crystalline HfO₂ with an oxide layer of Mo", "family": "dipole layers between amorphous silica and largely crystalline hafnia", "design": {"dopant": "Mo", "codopant": null, "share": 50}, "added_cations_1e14_per_cm2": {"Mo": 7.26}, "method": "Learned potentials made this structure. NEP89 quenched the two films, and PET-MAD relaxed them, and then, with every mass set to 25 u, melted the middle of the stack at 5000 K, held it at 3200 K for 4.5 ps, cooled it to 1400 K in 9 ps and then to 100 K, and relaxed it. r²SCAN at 500 eV (PAW, Γ point, dipole correction) then relaxed it for up to 12 steps, towards 0.12 eV/Å. Atoms tagged 0 stayed where the potentials put them, and those tagged 2 moved as one body. The undoped stacks' and crystalline oxides' values were calculated beforehand in the DFT code, with the same PAW files. A threshold shift is the vacuum step of a blank, which is the same stack with a layer of HfO₂, less this stack's.", "check_against_measurements": "This method missed its check: for six elements, differences between mean shifts were 0.32 V off, where 0.25 was allowed and predicting no change gives 0.44. That supports a large change's direction, and not its size. The other quantities are unchecked. No measured shift was compared for Mo.", "limits": "There is no silicon channel, gate metal or fixed charge, and the layer was put at the interface by hand. The potentials have no explicit long-range electrostatics. PET-MAD's energies favour large dipoles more than r²SCAN's do, so it probably exaggerates differences between layers. The slab's free faces can set its gap. The melt's height is fixed by an assumed volume for each oxide, which the added thickness mostly repeats.", "note": "This is one small glass. Its step scatters from glass to glass by 0.6 to 1.2 V, depending on the layer, so only the mean of many is a prediction. A state's shares are as the DFT code divides it among the atoms, and another division would give other shares.", "zero_of_the_shifts": "The blank only adds HfO₂ to HfO₂, which should shift nothing, yet its vacuum step lies 0.26 ± 0.05 V from that of the stack with no layer, for an unknown cause. So the zero of these shifts is unsure by about that much, and those from the blank were mostly more negative than the measured ones. This layer's mean shift is negative from the blank and positive from the stack with no layer, so the calculation doesn't show which way it moves a threshold.", "threshold_shift_of_all_cells_V": {"mean": -0.252, "standard_error": 0.083, "cells": 124, "mean_from_the_stack_with_no_layer": 0.008}, "r2SCAN": {"vacuum_step_hafnia_less_silica_eV": -2.281, "slab_gap_eV": 1.509, "highest_filled_state_shares": {"O": 0.96, "Si": 0.02, "Hf": 0.0, "Mo": 0.02}, "lowest_empty_state_shares": {"O": 0.38, "Si": 0.01, "Hf": 0.02, "Mo": 0.59}, "threshold_shift_V": 1.265, "largest_force_left_eV_per_angstrom": 0.711, "dopants": {"Mo": {"effective_coordination_number": 4.2, "oxygen_bond_angstrom": 1.801, "share_of_its_oxygens_on_Si": 0.32, "share_of_its_oxygens_on_Hf": 0.35}}, "Si_O_Si_bridges": 42, "oxygens_on_one_Si": 12, "O_O_bonds": 0}, "structure_from_the_learned_potentials": {"cell_angstrom": [10.5, 10.5, 31.0], "elements": "O Si O O O Si Si Si Si O O Si O O O O Si O O O O O O Si O Si O O O O O Si O O O O Si O O Si O O Si O Si Si O O O Si Si Si Si O Si Si O Si O O O Si Si O O O O O O O O O O Hf O O O Hf Hf Hf O O O Hf O O O O Hf Hf Hf Hf O Hf Hf O O O O O Hf Hf O O O Hf Hf Hf O O O O O O O Hf O O O O O O O Hf O O Hf Hf Hf O O Hf O O O O Hf O O O O O O Hf O O Mo O O Mo Mo O O O O Mo O O O O O O O O O O O O O Mo O Mo O O Mo Mo", "tags": "10011101111111000001100011010111011110101011100001010001110100000111000122221112212121111111212211222121222122221112111221121212211122112211221211111111111111111111111111111111", "positions_angstrom": [[1.88, 9.874, 12.247], [4.524, 10.298, 5.931], [1.972, 4.996, 6.477], [3.21, 10.435, 9.91], [2.486, 7.422, 12.77], [2.492, 2.936, 11.92], [3.104, 3.962, 7.047], [10.263, 8.382, 17.151], [5.808, 9.21, 11.153], [0.915, 8.254, 10.572], [10.412, 4.282, 19.847], [9.399, 8.754, 14.127], [3.217, 1.508, 11.976], [7.166, 2.436, 10.103], [4.598, 0.019, 7.569], [3.506, 0.895, 5.268], [0.924, 6.164, 6.942], [7.426, 4.479, 6.324], [9.435, 8.549, 8.641], [6.689, 5.147, 10.766], [6.818, 10.446, 11.398], [1.912, 10.171, 6.873], [0.801, 6.593, 8.512], [9.848, 1.529, 6.275], [9.814, 8.389, 15.622], [3.758, 6.754, 13.493], [3.828, 8.836, 5.707], [6.786, 6.799, 16.593], [4.62, 3.964, 6.38], [10.479, 4.26, 16.627], [4.288, 6.237, 10.14], [10.408, 7.491, 9.526], [3.237, 8.404, 8.226], [2.444, 3.261, 13.588], [4.702, 5.858, 12.553], [6.219, 7.675, 11.492], [3.19, 10.483, 11.535], [7.57, 10.186, 7.524], [6.96, 1.215, 14.358], [2.565, 8.672, 6.751], [8.919, 5.619, 18.112], [9.697, 3.078, 6.682], [8.488, 1.233, 13.781], [5.11, 3.52, 14.522], [5.545, 6.196, 11.175], [2.15, 1.126, 6.151], [9.974, 0.565, 7.589], [9.91, 5.659, 6.558], [6.497, 2.114, 6.911], [3.148, 5.062, 10.035], [7.138, 0.727, 6.341], [7.808, 1.149, 10.849], [8.919, 4.444, 7.03], [8.658, 4.427, 8.649], [4.135, 9.626, 8.854], [7.35, 4.061, 9.676], [5.473, 9.137, 9.576], [1.294, 8.376, 12.141], [6.092, 4.233, 8.526], [0.975, 3.111, 11.436], [2.488, 2.455, 7.047], [8.942, 10.105, 8.407], [6.124, 3.7, 6.983], [1.508, 7.546, 6.268], [8.492, 1.073, 5.496], [9.253, 2.271, 14.823], [8.791, 0.334, 9.853], [9.647, 6.426, 10.468], [3.309, 4.565, 8.512], [6.03, 0.002, 5.395], [0.724, 1.404, 5.418], [3.528, 3.838, 11.07], [3.668, 2.796, 23.914], [5.418, 3.913, 24.195], [0.171, 5.323, 23.714], [5.412, 5.284, 25.664], [5.35, 4.058, 22.078], [7.396, 0.168, 21.629], [7.086, 5.414, 21.517], [7.171, 1.33, 25.305], [7.169, 0.073, 23.723], [7.228, 1.534, 20.037], [1.917, 0.034, 25.677], [3.555, 3.052, 21.452], [7.166, 8.047, 23.906], [5.546, 9.507, 22.06], [1.957, 4.881, 18.266], [2.257, 1.433, 21.704], [0.42, 0.409, 21.681], [3.58, 10.254, 21.385], [8.929, 2.81, 20.296], [6.79, 5.241, 18.137], [3.656, 5.324, 23.714], [9.252, 8.285, 20.258], [8.922, 3.912, 24.198], [8.915, 5.286, 25.665], [1.851, 9.484, 22.15], [4.844, 1.451, 21.278], [8.924, 0.034, 25.675], [5.419, 0.034, 25.678], [5.416, 9.164, 24.205], [3.504, 6.398, 21.828], [3.665, 0.072, 23.721], [9.103, 8.343, 18.239], [0.171, 2.797, 23.916], [3.662, 6.575, 25.299], [1.919, 3.914, 24.202], [0.158, 5.453, 21.607], [0.17, 0.074, 23.717], [0.164, 8.048, 23.909], [5.422, 2.477, 25.725], [1.911, 7.727, 25.729], [7.635, 4.118, 16.412], [8.978, 2.323, 17.94], [3.586, 2.692, 19.403], [3.67, 1.327, 25.305], [6.621, 6.596, 19.607], [5.595, 6.796, 21.882], [0.2, 1.651, 19.876], [1.921, 2.476, 25.732], [5.416, 7.724, 25.727], [0.711, 9.674, 17.402], [1.36, 1.75, 17.436], [7.163, 6.577, 25.294], [9.042, 1.434, 21.799], [7.161, 5.323, 23.709], [5.391, 1.5, 19.218], [8.916, 9.165, 24.201], [0.17, 1.325, 25.305], [1.905, 4.109, 22.089], [8.91, 4.078, 22.028], [5.657, 8.238, 20.343], [7.172, 2.798, 23.911], [8.912, 7.726, 25.726], [3.685, 5.054, 20.266], [8.842, 6.598, 21.449], [1.914, 9.165, 24.202], [3.664, 8.047, 23.915], [3.674, 8.126, 20.756], [0.277, 6.741, 19.788], [1.915, 5.285, 25.676], [8.92, 2.477, 25.732], [7.453, 9.21, 20.209], [0.164, 6.578, 25.299], [7.513, 4.249, 19.855], [2.582, 0.182, 19.416], [6.552, 7.24, 14.899], [10.471, 8.225, 13.06], [4.794, 7.695, 14.356], [9.116, 3.188, 16.426], [3.527, 3.921, 14.887], [0.646, 6.984, 17.257], [5.767, 1.185, 17.201], [4.48, 9.609, 12.015], [3.326, 3.543, 16.605], [3.714, 4.432, 18.478], [10.427, 5.256, 12.926], [1.67, 5.458, 10.573], [0.124, 9.706, 20.062], [4.172, 0.539, 14.941], [1.614, 6.735, 21.98], [9.017, 9.42, 22.094], [8.524, 1.64, 12.24], [3.21, 5.715, 14.668], [7.919, 8.091, 13.956], [5.54, 3.606, 18.357], [6.732, 5.734, 14.204], [8.891, 4.019, 11.022], [6.268, 9.325, 15.751], [10.42, 4.825, 11.295], [4.642, 5.786, 17.837], [1.082, 0.563, 18.612], [9.242, 10.342, 13.992], [5.021, 10.054, 19.528], [0.156, 5.587, 18.391], [5.745, 0.464, 15.561]]}, "structure_after_r2SCAN": {"cell_angstrom": [10.5, 10.5, 31.0], "elements": "O Si O O O Si Si Si Si O O Si O O O O Si O O O O O O Si O Si O O O O O Si O O O O Si O O Si O O Si O Si Si O O O Si Si Si Si O Si Si O Si O O O Si Si O O O O O O O O O O Hf O O O Hf Hf Hf O O O Hf O O O O Hf Hf Hf Hf O Hf Hf O O O O O Hf Hf O O O Hf Hf Hf O O O O O O O Hf O O O O O O O Hf O O Hf Hf Hf O O Hf O O O O Hf O O O O O O Hf O O Mo O O Mo Mo O O O O Mo O O O O O O O O O O O O O Mo O Mo O O Mo Mo", "tags": "10011101111111000001100011010111011110101011100001010001110100000111000122221112212121111111212211222121222122221112111221121212211122112211221211111111111111111111111111111111", "positions_angstrom": [[1.995, 10.014, 12.236], [4.524, 10.298, 5.931], [1.972, 4.996, 6.477], [3.252, 10.472, 9.904], [2.588, 7.562, 12.754], [2.874, 3.042, 11.928], [3.104, 3.962, 7.047], [10.581, 8.877, 17.047], [5.909, 9.294, 11.102], [1.012, 8.377, 10.522], [10.835, 4.817, 19.69], [9.64, 9.168, 14.099], [3.525, 1.573, 11.944], [7.302, 2.559, 10.16], [4.598, 0.019, 7.569], [3.506, 0.895, 5.268], [0.924, 6.164, 6.942], [7.426, 4.479, 6.324], [9.435, 8.549, 8.641], [6.902, 5.221, 10.743], [6.833, 10.595, 11.367], [1.912, 10.171, 6.873], [0.801, 6.593, 8.512], [9.848, 1.529, 6.275], [10.022, 8.676, 15.568], [3.907, 6.919, 13.422], [3.828, 8.836, 5.707], [7.079, 7.299, 16.408], [4.62, 3.964, 6.38], [10.867, 4.761, 16.52], [4.559, 6.283, 10.016], [10.475, 7.536, 9.546], [3.237, 8.404, 8.226], [2.987, 3.398, 13.566], [4.868, 6.04, 12.475], [6.44, 7.786, 11.425], [3.324, 10.56, 11.519], [7.57, 10.186, 7.524], [7.407, 1.512, 14.408], [2.565, 8.672, 6.751], [9.326, 6.181, 17.968], [9.697, 3.078, 6.682], [8.908, 1.57, 13.742], [5.672, 4.076, 14.498], [5.757, 6.306, 11.114], [2.15, 1.126, 6.151], [9.974, 0.565, 7.589], [9.91, 5.659, 6.558], [6.497, 2.114, 6.911], [3.375, 5.136, 10.009], [7.138, 0.727, 6.341], [7.908, 1.221, 10.841], [8.919, 4.444, 7.03], [8.658, 4.427, 8.649], [4.135, 9.626, 8.854], [7.333, 4.112, 9.598], [5.505, 9.17, 9.549], [1.401, 8.518, 12.091], [6.092, 4.233, 8.526], [1.342, 3.249, 11.569], [2.488, 2.455, 7.047], [8.942, 10.105, 8.407], [6.124, 3.7, 6.983], [1.508, 7.546, 6.268], [8.492, 1.073, 5.496], [9.606, 2.802, 14.587], [8.817, 0.354, 9.837], [9.83, 6.487, 10.58], [3.309, 4.565, 8.512], [6.03, 0.002, 5.395], [0.724, 1.404, 5.418], [3.868, 3.921, 11.008], [4.09, 3.371, 23.776], [5.84, 4.488, 24.057], [0.593, 5.898, 23.575], [5.833, 5.859, 25.526], [5.788, 4.627, 21.934], [7.813, 0.722, 21.504], [7.502, 5.967, 21.372], [7.592, 1.905, 25.167], [7.59, 0.648, 23.585], [7.661, 2.104, 19.936], [2.338, 0.609, 25.539], [3.968, 3.611, 21.337], [7.587, 8.622, 23.768], [5.96, 10.065, 21.928], [2.379, 5.4, 18.104], [2.673, 1.99, 21.543], [0.843, 0.956, 21.533], [3.998, 10.814, 21.227], [9.353, 3.354, 20.186], [7.197, 5.787, 17.992], [4.078, 5.899, 23.575], [9.668, 8.813, 20.152], [9.343, 4.487, 24.06], [9.336, 5.862, 25.527], [2.269, 10.04, 22.003], [5.274, 2.016, 21.178], [9.345, 0.609, 25.537], [5.84, 0.61, 25.54], [5.837, 9.74, 24.067], [3.93, 6.974, 21.688], [4.087, 0.647, 23.583], [9.444, 8.848, 18.158], [0.592, 3.372, 23.778], [4.083, 7.15, 25.161], [2.34, 4.489, 24.064], [0.597, 6.012, 21.462], [0.591, 0.649, 23.579], [0.586, 8.623, 23.771], [5.844, 3.052, 25.586], [2.332, 8.302, 25.59], [8.047, 4.645, 16.301], [9.388, 2.734, 17.676], [4.01, 3.227, 19.305], [4.091, 1.902, 25.167], [7.034, 7.135, 19.467], [6.028, 7.368, 21.738], [0.601, 2.19, 19.709], [2.342, 3.052, 25.594], [5.838, 8.299, 25.589], [0.978, 10.219, 17.215], [1.77, 2.244, 17.26], [7.585, 7.152, 25.156], [9.473, 1.985, 21.684], [7.582, 5.898, 23.571], [5.828, 2.086, 19.129], [9.338, 9.74, 24.063], [0.592, 1.901, 25.167], [2.306, 4.658, 21.954], [9.334, 4.624, 21.887], [6.08, 8.796, 20.197], [7.594, 3.373, 23.773], [9.333, 8.302, 25.588], [4.069, 5.587, 20.155], [9.256, 7.142, 21.35], [2.336, 9.74, 24.064], [4.085, 8.623, 23.776], [4.098, 8.684, 20.606], [0.683, 7.26, 19.67], [2.336, 5.86, 25.537], [9.341, 3.052, 25.594], [7.864, 9.762, 20.096], [0.586, 7.154, 25.16], [7.965, 4.801, 19.695], [2.944, 0.676, 19.252], [6.751, 7.717, 14.724], [10.556, 8.456, 13.0], [4.947, 7.912, 14.233], [9.51, 3.687, 16.226], [4.033, 4.117, 14.856], [1.054, 7.539, 17.19], [6.353, 1.628, 17.183], [4.572, 9.613, 11.979], [3.843, 3.921, 16.628], [4.124, 4.945, 18.356], [10.776, 5.43, 13.079], [1.968, 5.614, 10.626], [0.511, 10.249, 19.924], [4.505, 1.669, 15.032], [2.042, 7.289, 21.86], [9.437, 9.977, 21.967], [8.74, 1.654, 12.168], [3.474, 5.858, 14.624], [8.037, 8.831, 13.938], [5.973, 4.149, 18.259], [7.141, 6.285, 13.966], [9.358, 3.995, 11.221], [6.024, 9.792, 15.61], [10.746, 4.955, 11.449], [5.042, 6.323, 17.761], [1.448, 1.078, 18.441], [9.789, 10.777, 14.1], [5.419, 10.643, 19.425], [0.561, 6.092, 18.234], [6.034, 1.025, 15.538]]}, "run_times": ["melt and quench of 2 cells with the learned potential PET-MAD, 64 runs (176 atoms): 2,245 to 7,920 s each on 4 vCPUs (AMD EPYC, Intel Xeon).", "r²SCAN relaxation, 128 runs (176 atoms): 134 to 1,519 s each on 16 vCPUs (AMD EPYC, Intel Xeon).", "HSE06 single point, 4 runs (176 atoms): 613 to 1,022 s each on 16 vCPUs (AMD EPYC, Intel Xeon)."]}